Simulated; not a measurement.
{"step": "Pt(CH3)(Cp)* → Pt(Cp)* + CH3*", "abbreviations": {"Cp": "cyclopentadienyl, C5H5"}, "face": "Pt(111)", "about": "Part of a network of reactions for the thermal atomic layer deposition of Pt on itself. The slab was cut from the crystal at rev-vdW-DF2's lattice (a = 3.954 Å), and is 6.8 Å thick, with its lowest 50% of atoms held. In rev-vdW-DF2's tests of this slab with Cl, CO and an adatom, a finer k-mesh than the energies' moved an energy of adsorption by up to 0.02 eV (1.5%), a wider cell (where the site was the same) by 0.03 eV (1.7%), and more held layers by 0.04 eV (2.7%), where the percentages are of those energies' mean size.", "method": "Plane-wave PAW DFT in our DFT code. rev-vdW-DF2 made the structures and vibrations, from starts that learned potentials proposed, and r²SCAN+rVV10, optB88-vdW and RPBE are single points on those structures. optB88-vdW is close kin to rev-vdW-DF2, so their agreement shows little, and RPBE has no dispersion, so it binds large fragments too weakly. A star marks what is adsorbed. Each fragment is alone in its cell on a clean face, where a film that grows is crowded and rough. Energies are electronic, with no zero-point energy unless they say so. The slab is Pt76, with its lowest 38 atoms held, in a cell of 1.29 nm² by 25 Å, with a dipole correction. Its k-mesh is 2×2 shifted for structures and 3×3 shifted for energies, which are extrapolated from a Gaussian smearing of 0.2 eV. Each energy had a search for lower electronic states. rev-vdW-DF2's also tested for a magnet, and the other methods have spin only where it found one. Wavenumbers are with the slab held still, so by the reduced mass the stretch of a bond to one of its atoms is too low, by up to about half where that atom is much the lighter. Reactants and products are each at their lowest found, and apart, from runs that aren't among those timed here. Atoms count as bonded within 1.22 times the sum of their covalent radii plus 0.1 Å, and hollows of different stacking aren't told apart.", "search": "The learned potential PET-MAD began 18 scans and 40 guesses with the bonds half made, and refined the lowest, which it also tried at 24 other places. Another learned potential climbed from 32 copies of the lowest tops. DFT tried 2 of the lowest paths, and a lower one may exist. Moves between sites and conformers are taken to be faster than the step. One calculator jumped between all these structures, which is the likely cause of any warning on its trajectory's energy.", "known_errors": ["Against 15 barriers of small molecules on Ru, Rh, Ir and NiAl, derived from measurements (three are those of functionals that match molecular beams, one of them RPBE), the mean absolute error was 0.41 eV (46% of the mean size) in rev-vdW-DF2, 0.50 (55%) in r²SCAN+rVV10, 0.35 (39%) in optB88-vdW and 0.16 (18%) in RPBE. On average rev-vdW-DF2 put the 7 from the gas 0.56 eV (77%) too low, the 5 splittings on the surface 0.29 eV (31%) too low and the 3 recombinations 0.28 eV (22%) too high. In rev-vdW-DF2, 29 differences between them of over 0.2 eV (0.87 on average) were 58% off, and 86% had the right sign. So rev-vdW-DF2 missed our pass mark (0.2 eV and 25%, with differences under 50% off and 85% right in sign). RPBE met it. Trends between faces are barely tested. No measured case had a halogen, a precursor or a large ligand, or was on Mo or a silicide.", "In all 26 whole reactions that were checked against tabulated enthalpies (of metal halides, carbonyls and RuO₄), all four methods put the way from the gaseous precursor to the film too far uphill, by a mean 1.6 to 1.9 eV a molecule (47% to 57% of the mean size). Their spread doesn't show this error, and how it's shared among the steps is unknown.", "A random 162 steps were searched again on PET-MAD alone, about three times as hard and from another seed. In rev-vdW-DF2 its top was over 0.1 eV lower (about 14% of a typical barrier) in 24, and that much higher in 11. Only 10 of the lower ones were converged saddles that lead to the products, and those were at most 0.5 eV lower.", "As a test of the program alone, VASP made r²SCAN+rVV10 single points on the same structures for 1099 steps of smaller fragments without spin. Its barriers differed from our DFT code's by a mean 0.004 eV (0.6% of their mean size), and by at most 0.03."], "outcome": "The top is a saddle that was converged on DFT's forces, with a negative curvature along its mode. DFT relaxations from its two sides gave the structures before and after it. Those could stop at 0.05 eV/Å, so either may be a shelf and no true minimum.", "top_above_the_reactants_eV": {"rev-vdW-DF2": 0.59, "r²SCAN+rVV10": 0.59, "optB88-vdW": 0.64, "RPBE": 0.78, "range": "0.19 eV, 29% of their mean size (0.05 eV without RPBE)"}, "reaction_energy_eV": {"rev-vdW-DF2": 0.0, "r²SCAN+rVV10": 0.13, "optB88-vdW": -0.09, "RPBE": -0.65, "range": "0.78 eV, 359% of their mean size (0.22 eV without RPBE)", "signs": "differ"}, "rates": {"about": "By transition-state theory, at kT/h over the highest in free energy of the top and the two sides, with no tunnelling, diffusion or count of equivalent paths. Where two fragments meet, a constant is per site, and is to be multiplied by both coverages. The adsorbate's atoms vibrate harmonically on a rigid slab, with imaginary modes and those under 50 cm⁻¹ raised to that, which understates the entropy of what is loosely bound.", "°C": [200, 300, 400], "forward": {"rev-vdW-DF2_zero_point_change_to_the_top_eV": -0.07, "rev-vdW-DF2_prefactor_over_the_top_at_300_°C_per_s": "3.1e+12", "log10_rate_constant_per_s": {"rev-vdW-DF2": [6.9, 7.9, 8.6], "r²SCAN+rVV10": [6.9, 7.9, 8.7], "optB88-vdW": [6.4, 7.5, 8.3], "RPBE": [4.8, 6.2, 7.2], "range": [2.1, 1.7, 1.5], "range_without_RPBE": [0.5, 0.4, 0.4]}}, "backward": {"rev-vdW-DF2_zero_point_change_to_the_top_eV": -0.1, "rev-vdW-DF2_prefactor_over_the_top_at_300_°C_per_s": "5.5e+10", "log10_rate_constant_per_s": {"rev-vdW-DF2": [5.5, 6.4, 7.0], "r²SCAN+rVV10": [6.9, 7.5, 8.0], "optB88-vdW": [4.0, 5.1, 6.0], "RPBE": [-3.5, -1.0, 0.7], "range": [10.4, 8.5, 7.3], "range_without_RPBE": [2.9, 2.4, 2.0]}}}, "in_rev-vdW-DF2": {"apart": {"Pt(CH3)(Cp)*": "Pt to 3 Pt; C to 1 Pt (×4)", "Pt(Cp)*": "Pt to 3 Pt", "CH3*": "C to 1 Pt"}, "along_the_path": {"before": {"eV_against_the_top_on_the_structures_mesh": -0.6, "parting_Pt1–C2_Å": 2.04, "bonded": "Pt to 3 Pt; C to 1 Pt (×4)"}, "top": {"eV_against_the_top_on_the_structures_mesh": 0.0, "parting_Pt1–C2_Å": 2.16, "bonded": "Pt to 4 Pt; C to 1 Pt (×5)"}, "after": {"eV_against_the_top_on_the_structures_mesh": -0.24, "parting_Pt1–C2_Å": 3.14, "bonded": "Pt to 3 Pt; C to 1 Pt (×5)"}}, "at_the_top": {"bonds_to_the_slab_Å": {"Pt1–Pt(s)": [2.53, 2.6, 2.87, 2.92], "C2–Pt(s)": [2.39], "C6–Pt(s)": [2.13], "C10–Pt(s)": [2.23], "C12–Pt(s)": [2.2], "C14–Pt(s)": [2.1]}, "own_bonds_Å": {"Pt1–C2": 2.16, "Pt1–C8": 2.09, "C6–C8": 1.5, "C8–C10": 1.5, "C10–C12": 1.43, "C6–C14": 1.5, "C12–C14": 1.49}, "bader_charge_e": 0.12, "bader_charges_e": {"Pt1": 0.14, "C2": -0.23, "C6": -0.04, "C8": -0.06, "C10": -0.05, "C12": -0.06, "C14": -0.04}, "work_function_eV": {"clean": 5.95, "with_it": 4.62}, "d_band_centre_of_the_bonded_atoms_when_clean_eV": -2.18, "largest_move_of_a_slab_atom_Å": 0.27, "wavenumbers_cm-1": "233i 57 82 99 115 147 153 210 229 312 365 396 428 475 591 613 696 742 754 824 840 882 906 915 926 951 972 999 1044 1128 1175 1219 1226 1297 1309 1334 1369 2587 2877 2972 2986 3044 3057 3071 3100", "structure_Å": "Pt1 0.00 0.00 1.87; C2 0.91 1.83 2.56; H3 2.00 1.98 2.65; H4 0.34 2.76 2.65; H5 0.63 1.20 3.47; C6 -1.37 -2.64 2.22; H7 -0.60 -3.27 2.68; C8 -1.49 -1.22 2.69; H9 -1.24 -1.06 3.76; C10 -2.92 -0.85 2.39; H11 -3.36 0.07 2.77; C12 -3.67 -2.05 2.19; H13 -4.72 -2.16 2.45; C14 -2.75 -3.22 2.09; H15 -2.98 -4.10 2.70; Pt(s) -0.74 -2.23 0.22; Pt(s) -1.33 0.69 -0.17; Pt(s) 1.60 -0.63 -0.07; Pt(s) 1.07 2.15 0.20; Pt(s) -3.46 -1.06 0.24; Pt(s) -3.04 -3.91 0.12"}}, "doubts": ["Some of these results are doubtful; see the notes after them."], "notes_on_the_results": {"doubts": ["Pt(CH3)(Cp)* has a ring that lies on the slab, and holds its Pt by only one carbon, so it's well on the way to splitting."]}, "run_times": ["a search for a fragment's poses with the learned potential PET-MAD (91 atoms): 765 s on 16 vCPUs (AMD EPYC).", "a search for a step's saddles with the learned potential PET-MAD (91 atoms): 1,058 s on 16 vCPUs (Intel Xeon).", "rev-vdW-DF2 search for a saddle and its ends in our DFT code, with the learned potential PET-MAD choosing the steps (91 atoms): 1,353 s on 16 vCPUs (AMD EPYC).", "rev-vdW-DF2 relaxation of a slab in our DFT code (76 atoms): 85 s on 16 vCPUs (Intel Xeon).", "rev-vdW-DF2 single point on a slab in our DFT code, with a search for lower electronic states, 3 runs (76 to 91 atoms): 26 to 863 s each on 16 vCPUs (AMD EPYC, Intel Xeon).", "r²SCAN+rVV10 single point on a slab in our DFT code, with a search for lower electronic states, 2 runs (76 to 91 atoms): 201 to 853 s each on 16 vCPUs (AMD EPYC, Intel Xeon).", "optB88-vdW single point on a slab in our DFT code, with a search for lower electronic states, 2 runs (76 to 91 atoms): 106 to 157 s each on 16 vCPUs (AMD EPYC).", "RPBE single point on a slab in our DFT code, with a search for lower electronic states, 2 runs (76 to 91 atoms): 61 to 88 s each on 16 vCPUs (AMD EPYC, Intel Xeon).", "searches for saddles and their ends with a learned potential, and not DFT (91 atoms): 40 s on one shared H100.", "rev-vdW-DF2 force constants of an adsorbate by finite differences in our DFT code, 3 runs (91 atoms): 623 to 1,305 s each on 16 vCPUs (AMD EPYC, Intel Xeon)."]}